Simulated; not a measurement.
{"formula": "NiS2", "space_group": "R-3m", "property": "one free layer's structure and bands, and the energy to peel it off the crystal", "method": {"name": "r²SCAN+rVV10, with HSE06 for the gap that is marked so", "program": "dft", "known_error": "In our tests its exfoliation energies lay within the wide scatter of measurements for three crystals and 35% under the one measurement for a fourth, the gaps of 11 monolayers were on average a fifth narrower than tunnelling spectra give on a substrate (which itself narrows them), and the ionisation energies of three dichalcogenides were within 0.15 eV of the usual values on a substrate, so that with the narrow gaps their affinities came out 0.4 to 0.6 eV too large, while wide-gap BN's ionisation energy was 1.5 eV too small. Those tests were all without HSE06."}, "notes": ["The layer's values leave out spin–orbit coupling.", "The shortest contact between the crystal's layers is S–S.", "The layer was relaxed with about 14 Å of vacuum between its images, keeping its symmetry, and wasn't tested for distortions or unstable vibrations. Its cell is converged to about 0.3% by its stress, with any steps made between relaxations in fixed cells.", "The space group and the ground state are the bulk crystal's, as are the sizes of the errors in the later notes, though their warnings about the method hold for the layer too."], "caution": "Some of these results are doubtful; see the notes after them.", "values": {"exfoliation_energy_meV_per_Å2": 14.2, "exfoliation_energy_meV_per_atom": 45, "exfoliation_energy_from_a_better_stacking_meV_per_Å2": 22.5, "layer_band_gap_eV": 0.61, "layer_gap_is_direct": false, "layer_least_direct_gap_eV": 1.16, "layer_valence_top_at": "Γ", "layer_conduction_bottom_at": "a point 0.7 of the way from Γ to K", "layer_band_gap_hse06_eV": 1.05, "layer_ionisation_energy_eV": 5.98, "layer_electron_affinity_eV": 5.37, "layer_magnetic_order": "none", "layer_thickness_between_outermost_nuclei_Å": 2.37, "layer_strain_when_freed_percent": 0.0, "layer_spacing_in_the_crystal_Å": 5.9, "shortest_contact_between_layers_Å": 3.53}, "structure": {"free_layer": {"layer_group_in_its_standard_setting": "p-3m1", "cell": {"a": 3.303, "b": 3.303, "gamma": 120.0}, "columns": ["element", "x", "y", "height_Å"], "atoms": [["Ni", 0.0, 0.0, 0.0], ["S", 0.6667, 0.3333, -1.183], ["S", 0.3333, 0.6667, 1.183]], "relaxed_in": "r²SCAN+rVV10"}, "bulk_crystal": {"cell": {"a": 3.303, "c": 17.691}, "sites": [["Ni", "3a", 0, 0, 0], ["S", "6c", 0, 0, 0.4002]], "relaxed_in": "r²SCAN+rVV10", "starting_structure": "a calculated one from the Materials Project"}}, "ground_state": {"method": "r²SCAN+rVV10", "program": "dft", "energy_above_hull_meV_per_atom": 143, "magnetic_order": "none"}, "notes_on_the_results": {"notes": ["By an estimate from runs of rigid layers, the crystal would gain 8.3 meV/Å² by sliding its layers to another stacking.", "Where the edges lie is less sure than the gap, since other valleys may come close.", "In HSE06, by the DFT code, at the same positions and without spin–orbit coupling, the layer's gap is 1.05 eV, indirect by 0.58 eV. The crystal's gap in HSE06 is 0.55 eV.", "The remaining notes are on the crystal's structure and ground state.", "The crystal lies 143 meV per atom above another structure of this formula, a measured one (COD 9008392) in space group Pa-3.", "In r²SCAN+rVV10, a gap as narrow as this crystal's is often half the real one, or less."]}, "run_times": {"this_property": ["r²SCAN+rVV10 single point, 23 runs (3 atoms): from 6 s (100 k-points, cell with vacuum) to 14 s (700 k-points) on 4 vCPUs (AMD EPYC), summing to 4.1 min.", "r²SCAN+rVV10 relaxation in a fixed cell, 2 runs (3 atoms, 100 k-points, cell with vacuum): 7 s (2 steps) and 8 s (4 steps) on 4 vCPUs (AMD EPYC).", "r²SCAN+rVV10 single point with band energies, 3 runs (3 atoms, 100 k-points, cell with vacuum): from 7 s (bands at 19 k-points) to 11 s (bands at 116 k-points) on 4 vCPUs (AMD EPYC), summing to 27 s.", "HSE06 single point with band energies, 2 runs (3 atoms): 10 s (256 k-points, bands at 4 k-points) and 14 s (144 k-points, bands at 3 k-points) on 16 vCPUs (AMD EPYC).", "HSE06 single point, 2 runs (3 atoms): 7 s (256 k-points) and 10 s (144 k-points) on 16 vCPUs (AMD EPYC).", "Together these used 30 vCPU-minutes."]}}